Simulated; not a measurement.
{"formula": "Bi2MgHfO6", "space_group": "P2_1/c", "property": "band gap", "method": {"name": "HSE06, without phonons or spin–orbit coupling, but for the values that name the coupling", "program": "dft", "known_error": "In our tests on 56 compounds of Tl, Pb or Bi, HSE06 without spin–orbit coupling missed the measured gap by 0.5 eV on average, and was usually too wide."}, "notes": ["HSE06's band edges were sought on its k-mesh, at points where the ground state's bands lie at or near their edges, and where its own levels pointed to a narrower gap. So a place that symmetry doesn't fix is usually taken from those bands, and is only rough.", "The change that spin–orbit coupling makes to the gap is from HSE06 made self-consistent with it.", "In our tests on 16 gaps under 4 eV, HSE06 with the coupling was 0.2 eV narrower than measured on average, and it can be 1 eV narrower in an ionic crystal.", "Coordinates of k are in the reciprocal axes of the conventional cell."], "structure": {"cell": {"a": 5.535, "b": 5.847, "c": 9.692, "beta": 124.5}, "sites": [["Bi", "4e", 0.241, 0.0409, 0.7506], ["Mg", "2a", 0, 0, 0], ["Hf", "2d", 0.5, 0, 0.5], ["O", "4e", 0.1339, 0.1878, 0.4473], ["O", "4e", 0.2653, 0.6951, 0.4455], ["O", "4e", 0.3642, 0.0343, 0.2507]], "relaxed_in": "r²SCAN", "starting_structure": "a calculated one from the Alexandria database"}, "values": {"band_gap_eV": 4.09, "gap_type": "indirect", "valence_top_at": "near k = (0, 0.34, 0)", "conduction_bottom_at": "zone-boundary point k = (0.5, 0, 0)", "least_direct_gap_eV": 4.14, "least_direct_gap_at": "Γ", "band_gap_with_spin_orbit_eV": 3.45, "least_direct_gap_with_spin_orbit_eV": 3.51}, "ground_state": {"method": "r²SCAN", "program": "dft", "energy_above_hull_meV_per_atom": 48, "band_gap_eV": 3.44, "band_gap_with_spin_orbit_eV": 2.81, "magnetic_order": "none"}, "run_times": {"this_property": ["HSE06 single point with band energies, 2 runs (20 atoms): 16 s (18 k-points, bands at 2 k-points) and 24 s (24 k-points, bands at 7 k-points) on 16 vCPUs (AMD EPYC).", "HSE06+SOC single point with band energies (20 atoms, 18 k-points, bands at 2 k-points): 73 s on 32 vCPUs (AMD EPYC).", "Together these used 50 vCPU-minutes."]}}